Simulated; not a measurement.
{"formula": "YbBi2O4Cl", "space_group": "P4/mmm", "property": "refractive index and optical absorption", "method": {"name": "r²SCAN by independent particles, moved to HSE06's gap, without excitons, local fields, phonons or spin–orbit coupling", "program": "dft", "known_error": "We have no test on compounds of ytterbium, and in our tests on 54 other crystals with direct gaps over 1.2 eV, it missed the refractive index measured below the gap by 3% on average."}, "notes": ["Spin–orbit coupling, which is left out, splits a partly filled f shell, and may change the gap and this spectrum markedly.", "The onsets share the error of HSE06's gap. We have no test on such magnets, and in our tests on 44 magnetic insulators of 3d metals HSE06 missed the measured gap by 0.7 eV on average.", "The remaining notes are on the crystal's structure and ground state.", "r²SCAN binds trivalent Yb too weakly, by about 0.6 eV for each Yb atom beyond its usual error, and divalent YbCl₂ by 0.4, in our tests against measurement. It also puts Yb's filled 4f levels too high, which narrows the gap of a compound of divalent Yb or closes it.", "Beside the open 4f shell of trivalent Ce, Eu or Yb, the gap in r²SCAN usually opens at the 4f levels, and was 4 to 8 times too narrow in our tests on five oxides.", "With spin–orbit coupling a gap in r²SCAN is usually too narrow, so it needn't be nearer the real one than the gap without.", "r²SCAN can choose the wrong magnetic order, or give one to a crystal that really has none."], "caution": "Some of these results are doubtful; see the notes after them.", "structure": {"cell": {"a": 3.835, "c": 8.955}, "sites": [["Yb", "1a", 0, 0, 0], ["Bi", "2h", 0.5, 0.5, 0.2762], ["O", "4i", 0, 0.5, 0.1511], ["Cl", "1b", 0, 0, 0.5]], "relaxed_in": "r²SCAN", "starting_structure": "a measured one from the Crystallography Open Database"}, "values": {"refractive_index_at_long_wavelengths": 2.14, "electronic_permittivity": 4.6, "refractive_index_at_589_nm": 2.21, "refractive_index_at_589_nm_by_polarisation": {"across c": 2.23, "along c": 2.15}, "birefringence_at_long_wavelengths": 0.079, "birefringence_at_589_nm": 0.084, "abbe_number": null, "onset_of_direct_absorption_at_1_per_μm_eV": 3.41, "onset_above_band_gap_eV": 0.94, "onset_of_direct_absorption_at_10_per_μm_eV": 4.85, "direct_absorption_at_589_nm_per_μm": 0, "efficiency_of_an_ideal_solar_cell_0.5_μm_thick_by_direct_absorption_percent": 2.1}, "ground_state": {"method": "r²SCAN", "program": "dft", "energy_above_hull_meV_per_atom": 0, "magnetic_order": "antiferromagnetic"}, "notes_on_the_results": {"notes": ["The shift to HSE06's gap, of 1.79 eV, is probably set by d or f levels. It would then be false for the other transitions, and this spectrum far from the real one.", "Every transition is moved up by 1.79 eV, which makes the least direct gap 2.75 eV, as in HSE06. The band gap in HSE06 is 2.47 eV, and without phonons nothing is absorbed between the two.", "The transition across r²SCAN's least direct gap is forbidden or nearly so: its Kane energy 2|p|²/m is under 0.01 eV. No transition at that point up to 3.0 eV higher has a mean Kane energy of 1 eV.", "Direct absorption that is under 1 per μm, but can still matter in a thick piece, begins at the least direct gap of 2.75 eV.", "Some polarisation reaches 1 per μm at 3.40 eV, and at 3.59 eV all of them do, a spread of 0.19 eV. By axis, it is first reached at 3.41 eV across c and 3.59 eV along c.", "Up to 10 eV, the mean ε₂, smoothed, has peaks of 0.97 at 4.9 eV and 9.6 at 8.4 eV.", "The mean index rises by 0.0495 from 656 to 486 nm, for an Abbe number of 24.3, which doesn't count, since with phonons the crystal would absorb some of that light across its indirect gap.", "Sunlight (AM1.5G) offers 6.5 mA/cm² above the band gap of 2.47 eV, of which a film 500 nm thick on a mirror, with no reflection at its front, absorbs 1.1 by direct transitions. With only the radiative loss of a perfect absorber with that gap, a film's efficiency would be 2.1%. That is as uncertain as the absorption near the edge.", "The shift exceeds the gap that it corrects, so the strength of the absorption near the edge is uncertain. Where that absorption is strong, the index is uncertain too, even at long wavelengths. In a magnet one shift for all transitions is crude, and those within an ion's own shell, which colour many such crystals, are missing. With Bi, spin–orbit coupling could lower the edge by anything from almost nothing to about 1.2 eV, depending on which states form it. If p, d or f levels of Bi form a band edge, spin–orbit coupling mixes them, which can brighten a weak or forbidden transition, though not one that parity forbids, and can shrink the spread between polarisations. r²SCAN misplaces the f levels of Yb, so the transitions from or to them are unreliable.", "The order of its spins splits polarisations that the given structure makes alike, so the spread of the onsets is unsure, and the birefringence may owe something to that order."]}, "run_times": {"this_property": ["HSE06 single point with band energies (16 atoms, 32 k-points, bands at 3 k-points, spin-polarised): 3.6 min on 16 vCPUs (AMD EPYC).", "r²SCAN single point with independent-particle optics, 2 runs (16 atoms, 192 k-points, spin-polarised): 29 s (1 k-point for the optics, 32 empty bands) and 5.9 min (64 empty bands) on 16 vCPUs (AMD EPYC).", "Together these used 2.7 vCPU-hours."]}}